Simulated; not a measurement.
{"formula": "BiSb2", "space_group": "C2/m", "property": "Bader charges", "method": {"name": "r²SCAN+rVV10, with Bader's analysis of the density", "program": "our DFT code", "known_error": "In our tests on over 100 crystals, our DFT code's and VASP's mean charges of an element differed by 0.01 e in the median, and by about 0.3 e at most, in perchlorates, where our DFT code's match a calculation with all the electrons."}, "notes": ["A Bader charge is not an oxidation state: in a salt it's usually smaller, and in an alloy it also counts how the atoms share the space.", "Our own script averages the atoms' charges, and gives any maximum of the density on a bond between two like atoms of a non-metal or metalloid to those atoms.", "Electrons between the atoms, as in an electride, count as an atom's unless the density has a maximum there.", "The values leave out spin–orbit coupling."], "caution": "The crystal's structure or ground state is in some doubt; see the notes after the results.", "values": {"mean_charges_e": {"Bi": 0.09, "Sb": -0.04}, "mean_basin_volumes_Å3": {"Bi": 35.2, "Sb": 33.8}}, "structure": {"cell": {"a": 12.251, "b": 4.275, "c": 8.936, "beta": 118.4}, "sites": [["Bi", "4i", 0.2363, 0, 0.3721], ["Sb", "4i", 0.0326, 0, 0.7343], ["Sb", "4i", 0.3918, 0, 0.019]], "relaxed_in": "r²SCAN+rVV10", "starting_structure": "a calculated one from the Open Quantum Materials Database"}, "ground_state": {"method": "r²SCAN+rVV10", "program": "our DFT code", "energy_above_hull_meV_per_atom": 57, "magnetic_order": "none"}, "notes_on_the_results": {"notes": ["The remaining notes are on the crystal's structure and ground state.", "Another structure of this formula, one built by analogy with a form of Y₃Bi₂Sb, in space group Cm, lies 49 meV per atom below the crystal.", "The ground state's bands, in r²SCAN+rVV10, touch or overlap only slightly, and that functional can close a real gap.", "Spin–orbit coupling takes the ground state's density of states at the Fermi level from 0.02 to 0.05 per eV per atom."]}, "run_times": {"this_property": ["Our DFT code, r²SCAN+rVV10 single point with Bader charges (6 atoms, 200 k-points): 30 s on 4 vCPUs (Intel Xeon)."]}}